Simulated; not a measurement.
{"formula": "CeMgGeH", "space_group": "P4/nmm", "property": "band gap", "method": {"name": "HSE06, without phonons or spin–orbit coupling", "program": "dft", "known_error": "In our tests HSE06 closed several narrow gaps, of up to 0.3 eV, and an optical one of 0.75 eV. A zero can also be false where the real crystal has a lower symmetry."}, "notes": ["The run keeps the crystal's symmetry, so it could miss a gap that needs orbitals or charges to order.", "The remaining notes are on the crystal's structure and ground state.", "r²SCAN leaves the 4f electron of trivalent Ce at the Fermi level, which can make an insulator a metal. A partly filled 4f shell has several states in r²SCAN, and a calculation can end in one that is up to 0.1 eV per atom above the lowest.", "r²SCAN can give a metal moments that are too large, or that the real one lacks, and can choose the wrong order."], "caution": "The crystal's structure or ground state is in some doubt; see the notes after the results.", "values": {"band_gap_eV": 0.0}, "structure": {"origin_choice": 2, "cell": {"a": 4.291, "c": 7.982}, "sites": [["Ce", "2c", 0.25, 0.25, 0.3641], ["Mg", "2a", 0.75, 0.25, 0], ["Ge", "2c", 0.25, 0.25, 0.7846], ["H", "2b", 0.75, 0.25, 0.5]], "relaxed_in": "r²SCAN", "starting_structure": "a calculated one from the Alexandria database"}, "ground_state": {"method": "r²SCAN", "program": "dft", "energy_above_hull_meV_per_atom": 0, "band_gap_eV": 0.0, "magnetic_order": "ferromagnetic", "kind_of_order_is_decided_in_this_method": false}, "notes_on_the_results": {"notes": ["The bands touch, cross or nearly do, so any gap is under 0.05 eV.", "The band edges aren't followed once the gap has closed, so how far the bands overlap or have crossed is unknown.", "Neither spin has a gap at the Fermi level in HSE06.", "The remaining notes are on the crystal's structure and ground state.", "The magnetic order is undecided, since the lowest states are too close to rank with confidence.", "The ground state's bands, in r²SCAN, touch or overlap only slightly, and that functional can close a real gap."]}, "run_times": {"this_property": ["HSE06 single point with band energies, 2 runs (8 atoms, 128 k-points, bands at 5 k-points, spin-polarised): 86 s to 4.3 min each on 16 vCPUs.", "PBEsol+U single point, 2 runs (8 atoms, 18 k-points, spin-polarised): 8 to 12 s each on 4 vCPUs (Intel Xeon).", "PBEsol+U search for the lowest filling of the orbitals (8 atoms, 18 k-points, spin-polarised, light settings): 9 s on 4 vCPUs (Intel Xeon).", "Together these used 94 vCPU-minutes."]}}